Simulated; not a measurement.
{"formula": "Cu2InAlSe2S2", "space_group": "P1", "property": "Seebeck coefficient against doping and temperature", "of": {"carriers": "holes"}, "method": {"name": "Boltzmann equation at a constant relaxation time, on r²SCAN's bands with spin–orbit coupling", "program": "The DFT code and BoltzTraP2 26.3.1", "known_error": "In our tests on 18 doped crystals with gaps under 1 eV in r²SCAN, it missed 76 measured coefficients by 24 μV/K in the median, and nine in ten by under 100."}, "notes": ["BoltzTraP2 interpolated the bands from 599 k-points that symmetry leaves distinct, and misses further points near the edges by about 1 meV.", "Each mass is that of one parabolic band with as many holes and the same conductivity or Seebeck coefficient. Those are of the holes alone, and count the undoped crystal's own among them.", "The values without an axis are for grains of all orientations side by side. In so low a symmetry the axes are the conductivity's principal ones, which are found anew at each doping and temperature.", "While one sign of carrier conducts, the coefficient depends on how the relaxation time changes with energy, and not on its length. The second set of values has scattering in proportion to the density of states, which in doped crystals missed measurements by more, nearly always falling short, and sometimes had the wrong sign.", "Doping only moves the Fermi level in the static crystal's bands, which is crude at 10²¹ per cm³. Phonon drag and polarons are left out, and whether the crystal can be so doped or so heated isn't calculated.", "The remaining notes are on the crystal's structure and ground state.", "r²SCAN puts Cu's and Ag's filled d levels too high, so such a compound's gap is typically 0.6 to 1.1 eV too narrow, and can close."], "caution": "Some of these results are doubtful; see the notes after them.", "values": {"net_doping_per_cm3": [1e+18, 1e+19, 1e+20, 1e+21], "seebeck_coefficient_microvolt_per_K": {"300 K": [550, 355, 183, 90], "600 K": [696, 498, 308, 153], "900 K": [422, 567, 376, 195]}, "seebeck_coefficient_with_scattering_by_density_of_states_microvolt_per_K": {"300 K": [464, 269, 98, 23], "600 K": [572, 385, 196, 58], "900 K": [-542, 279, 267, 103]}, "seebeck_coefficient_by_axis_microvolt_per_K": {"best conducting": {"300 K": [532, 336, 163, 73], "600 K": [667, 470, 280, 134], "900 K": [494, 545, 353, 179]}, "second": {"300 K": [574, 378, 202, 91], "600 K": [709, 512, 319, 155], "900 K": [384, 572, 381, 197]}, "third": {"300 K": [640, 444, 267, 124], "600 K": [773, 575, 378, 188], "900 K": [335, 610, 420, 223]}}, "conductivity_over_relaxation_time_1e18_per_ohm_m_s": {"300 K": [0.029, 0.29, 2.6, 20], "600 K": [0.021, 0.21, 2.1, 17], "900 K": [0.023, 0.17, 1.6, 15]}, "conductivity_over_relaxation_time_by_axis_1e18_per_ohm_m_s": {"best conducting": {"300 K": [0.06, 0.59, 4.9, 28], "600 K": [0.036, 0.36, 3.3, 24], "900 K": [0.031, 0.25, 2.4, 20]}, "second": {"300 K": [0.021, 0.21, 2.1, 18], "600 K": [0.018, 0.18, 1.8, 16], "900 K": [0.021, 0.15, 1.5, 13]}, "third": {"300 K": [0.0067, 0.068, 0.77, 13], "600 K": [0.01, 0.1, 1.1, 12], "900 K": [0.016, 0.11, 1.1, 11]}}, "undoped_seebeck_coefficient_microvolt_per_K": {"600 K": -562, "900 K": -383}, "undoped_seebeck_coefficient_with_scattering_by_density_of_states_microvolt_per_K": {"600 K": -744, "900 K": -478}, "undoped_seebeck_coefficient_by_axis_microvolt_per_K": {"best conducting": {"600 K": -463, "900 K": -349}, "second": {"600 K": -601, "900 K": -404}, "third": {"600 K": -644, "900 K": -400}}, "undoped_conductivity_over_relaxation_time_1e18_per_ohm_m_s": {"600 K": 0.00081, "900 K": 0.03}, "undoped_conductivity_over_relaxation_time_by_axis_1e18_per_ohm_m_s": {"best conducting": {"600 K": 0.00089, "900 K": 0.033}, "second": {"600 K": 0.00082, "900 K": 0.031}, "third": {"600 K": 0.00071, "900 K": 0.027}}, "undoped_carriers_of_each_sign_per_cm3": {"600 K": 4800000000000000.0, "900 K": 2.1e+17}, "fermi_level_below_the_valence_band_top_eV": {"300 K": [-0.1, -0.04, 0.03, 0.15], "600 K": [-0.27, -0.15, -0.03, 0.12], "900 K": [-0.48, -0.31, -0.13, 0.08]}, "conductivity_mass_in_electron_masses": {"300 K": [0.96, 0.98, 1.1, 1.4], "600 K": [1.3, 1.3, 1.4, 1.6], "900 K": [1.7, 1.7, 1.7, 1.9]}, "seebeck_mass_in_electron_masses": {"300 K": [1.6, 1.6, 1.8, 3.2], "600 K": [2.4, 2.4, 2.5, 3.1], "900 K": [2.8, 2.8, 2.9, 3.1]}, "highest_power_factor_over_relaxation_time_1e10_W_per_m_K2_s": {"300 K": 16, "600 K": 40, "900 K": 56}, "doping_at_that_power_factor_per_cm3": {"300 K": 1e+21, "600 K": 1e+21, "900 K": 1e+21}, "seebeck_coefficient_at_that_power_factor_microvolt_per_K": {"300 K": 90, "600 K": 153, "900 K": 195}, "with_a_coefficient_of_at_least_100_microvolt_per_K": {"highest_power_factor_over_relaxation_time_1e10_W_per_m_K2_s": {"300 K": 15}, "doping_at_that_power_factor_per_cm3": {"300 K": 7e+20}, "seebeck_coefficient_at_that_power_factor_microvolt_per_K": {"300 K": 101}}, "gap_of_these_bands_eV": 0.91}, "structure": {"cell": {"a": 5.549, "b": 5.551, "c": 6.771, "alpha": 114.16, "beta": 113.85, "gamma": 89.99}, "sites": [["Cu", "1a", 0, 0, 0], ["Cu", "1a", 0.2832, 0.7797, 0.4997], ["In", "1a", 0.7431, 0.2795, 0.4994], ["Al", "1a", 0.5016, 0.5426, 0.9993], ["Se", "1a", 0.1521, 0.1461, 0.7635], ["Se", "1a", 0.8877, 0.4157, 0.2354], ["S", "1a", 0.3633, 0.8808, 0.2343], ["S", "1a", 0.6178, 0.6704, 0.7644]], "relaxed_in": "r²SCAN", "starting_structure": "a calculated one from the Open Quantum Materials Database"}, "ground_state": {"method": "r²SCAN", "program": "dft", "energy_above_hull_meV_per_atom": 42, "magnetic_order": "none"}, "notes_on_the_results": {"notes": ["The undoped crystal's own electrons and holes change the coefficient by 10 μV/K or more up to 10¹⁸ per cm³ at 900 K, and the second set's often at heavier doping and lower temperature too. Those values hang on the gap, and on giving electrons and holes the same relaxation time. r²SCAN usually makes a gap too narrow. HSE06 gives these bands a gap of 1.71 eV.", "The bands have a gap of 0.91 eV, against a gap of 0.92 eV without spin–orbit coupling.", "Within 0.3 eV of their top, the valence bands have maxima at Γ (one valley), at Γ (one valley, 0.09 eV lower) and at Γ (one valley, 0.14 eV lower).", "The undoped values hang on the gap, and the coefficient above all on the assumption that electrons and holes have the same relaxation time. At 600 K they hold only for a perfect crystal, since a real one's defects can outnumber so few carriers. At 600 K the coefficient can be tens of μV/K off, since the sums count no state over 18 kT from the Fermi level. At 300 K the gap is too wide for the sums to give them.", "The highest power factor is sought among the dopings of 10¹⁷ to 10²¹ per cm³ that give the coefficient the carriers' own sign, and leave the Fermi level within 0.5 eV of the gap. At 300, 600 and 900 K it is still rising at one of those limits. At 300 K its coefficient is under 100 μV/K in size, so the carriers' own conduction of heat would leave a poor thermoelectric."]}, "run_times": {"this_property": ["r²SCAN+SOC single point with band energies, 3 runs (8 atoms, 150 k-points): from 41 s (bands at 178 k-points) to 75 s (bands at 301 k-points) on 16 vCPUs, summing to 2.8 min.", "BoltzTraP2, band interpolation and Boltzmann transport (8 atoms, 14 bands, 599 irreducible k-points): 17 s on 4 vCPUs (AMD EPYC).", "BoltzTraP2, band interpolation and search for valleys (8 atoms, 14 bands, 599 irreducible k-points): 13 s on 4 vCPUs (AMD EPYC).", "Together these used 47 vCPU-minutes."]}}